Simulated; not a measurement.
{"formula": "KV2TeO8", "space_group": "C2/m", "property": "Bader charges", "method": {"name": "r²SCAN, with Bader's analysis of the density", "program": "our DFT code", "known_error": "In our tests on over 100 crystals, our DFT code's and VASP's mean charges of an element differed by 0.01 e in the median, and by about 0.3 e at most, in perchlorates, where our DFT code's match a calculation with all the electrons."}, "notes": ["Sites are numbered by element in the order of the structure's list, and are given only where an element's atoms differ by 0.05 e or more.", "A Bader charge is not an oxidation state: in a salt it's usually smaller, and in an alloy it also counts how the atoms share the space.", "Our own script averages the atoms' charges, and gives any maximum of the density on a bond between two like atoms of a non-metal or metalloid to those atoms.", "Electrons between the atoms, as in an electride, count as an atom's unless the density has a maximum there.", "The values leave out spin–orbit coupling."], "values": {"mean_charges_e": {"K": 0.9, "V": 2.24, "Te": 3.14, "O": -1.07}, "charges_of_unlike_sites_e": {"O1": -1.1, "O2": -0.89, "O3": -1.14}, "mean_basin_volumes_Å3": {"K": 20.7, "V": 7.9, "Te": 9.9, "O": 17.4}}, "structure": {"cell": {"a": 8.708, "b": 5.711, "c": 7.771, "beta": 94.2}, "sites": [["K", "2a", 0, 0, 0], ["V", "4i", 0.3752, 0, 0.7074], ["Te", "2c", 0, 0, 0.5], ["O", "4i", 0.2272, 0, 0.5427], ["O", "4i", 0.3102, 0, 0.8958], ["O", "8j", 0.0152, 0.242, 0.3165]], "relaxed_in": "r²SCAN", "starting_structure": "a calculated one from the Alexandria database"}, "ground_state": {"method": "r²SCAN", "program": "our DFT code", "energy_above_hull_meV_per_atom": 53, "magnetic_order": "none"}, "notes_on_the_results": {"notes": ["The basins leave out 4% of the cell, where the density is under 0.001 electrons per bohr³.", "The remaining notes are on the crystal's structure and ground state.", "The ground state's Fermi level lies about 0.3 eV above a gap of about 2.3 eV, with 1 electron between them for every 12 atoms, and about 0.6 eV below a gap of about 0.4 eV, with 1 hole between them for every 12 atoms."]}, "run_times": {"this_property": ["Our DFT code, r²SCAN single point with Bader charges (12 atoms, 480 k-points): 20 s on 16 vCPUs (Intel Xeon)."]}}